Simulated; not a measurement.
{"formula": "Cr5Al", "space_group": "Cmmm", "property": "band gap", "method": {"name": "HSE06, without phonons or spin–orbit coupling", "program": "dft", "known_error": "In our tests HSE06 closed several narrow gaps, of up to 0.3 eV, and an optical one of 0.75 eV. A zero can also be false where the real crystal has a lower symmetry."}, "notes": ["The remaining notes are on the crystal's structure and ground state.", "r²SCAN puts the magnetic metals Cr, Fe and Co too low in energy beside many of their compounds, so one that has been made can seem unstable, most of all where that element is among its competing phases.", "r²SCAN can give a metal moments that are too large, or that the real one lacks, and can choose the wrong order.", "r²SCAN's large moments on Cr made several metals' volumes over 5% too large in our tests."], "structure": {"cell": {"a": 4.22, "b": 12.638, "c": 2.994}, "sites": [["Cr", "2a", 0, 0, 0], ["Cr", "4i", 0, 0.3295, 0], ["Cr", "4j", 0, 0.1643, 0.5], ["Al", "2c", 0.5, 0, 0.5]], "relaxed_in": "r²SCAN", "starting_structure": "a calculated one from the Alexandria database"}, "values": {"band_gap_eV": 0.0}, "ground_state": {"method": "r²SCAN", "program": "dft", "energy_above_hull_meV_per_atom": 19, "band_gap_eV": 0.0, "magnetic_order": "ferrimagnetic"}, "notes_on_the_results": {"notes": ["The bands touch, cross or nearly do, so any gap is under 0.05 eV.", "The band edges aren't followed once the gap has closed, so how far the bands overlap or have crossed is unknown.", "Neither spin has a gap at the Fermi level in HSE06."]}, "run_times": {"this_property": ["HSE06 single point with band energies (6 atoms, 243 k-points, bands at 11 k-points, spin-polarised): 47 s on 16 vCPUs (Intel Xeon).", "HSE06 single point (6 atoms, 243 k-points, spin-polarised): 22 s on 16 vCPUs (Intel Xeon).", "Together these used 18 vCPU-minutes."]}}